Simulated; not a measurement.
{"reaction": "SbH2(OiPr) → SbH + iPrOH", "what": "Reductive elimination of H–OiPr from dihydrido(isopropoxo)antimony, in the gas", "ligands": {"OiPr": "isopropoxo"}, "about": "Each species is calculated as one uncharged molecule in vacuum, in its lowest form found, whatever its form in a real solid, liquid or vapour. Molecules are chosen to fill series, and some have never been made.", "series": ["Reductive elimination of H–OiPr from MH2(OiPr), in the gas", "Reductive elimination of H–X from SbH2X, in the gas"], "method": {"program": "The DFT code, in Gaussian basis sets, with all electrons and scalar relativity (X2C).", "structures": "Shapes, conformers and spins were searched with the learned potential OrbMol-v2. The lowest few of each spin were then relaxed in PBE0-D3(BJ), which also gave the harmonic vibrations. That used x2c-TZVPPall on C and H, and the energies' basis on other atoms.", "energies": "Single points on those structures, each with a search for lower electronic states, in x2c-TZVPPall (quadruple zeta from K on) with added diffuse functions, and with no counterpoise correction. Open shells are unrestricted, and so is a singlet where that lowers it. Each species has the spin that is lowest in ωB97M-V, which is the main method. ωB97M(2) is a double hybrid.", "CCSD(T)": "On restricted Hartree–Fock orbitals, in x2c-TZVPPall, plus MP2's change on going to x2c-QZVPPall with added diffuse functions. Hf to Hg instead have cc-pwCVTZ-PP and cc-pwCVQZ-PP, with core potentials. The valence is correlated, with any shells just under it, and the rest is frozen. It isn't extrapolated to a complete basis.", "thermal_terms": "An ideal gas at 1 bar, of rigid rotors with PBE0-D3(BJ)'s unscaled harmonic vibrations. The entropy of modes under about 100 cm⁻¹ is damped by Grimme's formula. Only one conformer counts, so entropies and free energies of floppy molecules are rough. All the methods share these terms, and the spin–orbit shift.", "charges_and_bond_orders": "Intrinsic charges and spin populations come from the DFT code's own form of intrinsic atomic orbitals, and bond orders are Wiberg–Mayer indices in similar orbitals.", "spin_orbit_coupling": "Its shift is that of self-consistent two-component PBE0, in a triple-zeta basis with spin–orbit core potentials on heavy atoms. A light degenerate radical has its first-order lowering instead, and a free F, Cl or Br atom has its hydride's shift plus that lowering (an atom's from the DFT code's built-in PBE atom)."}, "check_against_measurements": "This reaction counts as unchecked, as the check had too few cases like it. On 16 measured enthalpies of reductive elimination (of H2, CH4, SiH4 or a halogen, mostly from groups 13 and 14), ωB97M-V is off by a mean of 11 kJ/mol (3.7%), and passes the marks that were set beforehand.", "check_of_the_search": "Of 139 random reactions that were searched again, with 2.5 times the effort and other random starts, 0 of 263 species and 2 of 32 saddles came out over 4 kJ/mol lower. The largest fall in a barrier was 41 kJ/mol (13%). The reaction enthalpies moved by a mean of 0.1 kJ/mol (0.04%). That leaves out 1 whose repeat hadn't ended.", "products_less_reactants": {"enthalpy_at_298_K_kJ_per_mol": {"ωB97M-V": 92.8, "PBE0-D3(BJ)": 91.9, "r²SCAN-D4": 93.7, "ωB97M(2)": 99.9, "CCSD(T)": 91.5}, "agreement": "The 5 values agree on its sign. They span 8 kJ/mol, or 9% of ωB97M-V's.", "its_parts_kJ_per_mol": {"ωB97M-V electronic energy": 90.5, "spin–orbit shift": -4.4, "PBE0-D3(BJ) zero-point energy": 2.9, "heating to 298 K": 3.8}, "PBE0-D3(BJ)_entropy_at_298_K_J_per_mol_K": 145, "ωB97M-V_Gibbs_energy_at_1_bar_kJ_per_mol": {"298 K": 49, "500 K": 19, "700 K": -12}, "D3(BJ)_dispersion's_part_of_PBE0's_value_kJ_per_mol": 10.0}, "barrier": {"path": "One step, in the reactant's spin, in which a hydrogen moves from the centre to the ligand, which leaves. No other mechanism was searched, and one may be faster. No saddle in the product's spin was searched, nor the crossing to it, so the real rate may be higher or lower by powers of ten.", "search": "It's the lowest found in 24 tries with the learned potential OrbMol-v2, refined in PBE0-D3(BJ). Only the potential's own saddle, which lies close by, was followed downhill to both sides.", "check_against_measurements": "This reaction counts as unchecked, as the check had too few cases like it. A check on 9 measured activation energies (of β-hydride elimination from alkyls of B, Al and Ga, and of the decay of SiH4, Si2H6 and GeH4) missed its marks, as only 5 gave a saddle in PBE0. With ωB97M-V added for such saddles, 9 of the same cases give one, and ωB97M-V is off by a mean of 10 kJ/mol (6.3%), and most on Si2H6, whose saddle lies under its products. Its changes between like molecules are 83% off, and too few are clear for a verdict.", "notes": ["The saddle is a singlet, and leads to products of that spin or to their complex. Reaching the triplet product needs a change of spin, and a saddle in that spin may lie lower."], "from_the_separate_reactants_to_the_saddle_without_tunnelling": {"enthalpy_at_298_K_kJ_per_mol": {"ωB97M-V": 192.9, "PBE0-D3(BJ)": 183.0, "r²SCAN-D4": 176.6, "ωB97M(2)": 190.2, "CCSD(T)": 186.0}, "agreement": "The 5 values agree on its sign. They span 16 kJ/mol, or 8% of ωB97M-V's.", "its_parts_kJ_per_mol": {"ωB97M-V electronic energy": 200.3, "spin–orbit shift": -1.8, "PBE0-D3(BJ) zero-point energy": -5.2, "heating to 298 K": -0.4}, "PBE0-D3(BJ)_entropy_at_298_K_J_per_mol_K": -2, "ωB97M-V_Gibbs_energy_at_1_bar_kJ_per_mol": {"298 K": 194, "500 K": 194, "700 K": 194}, "D3(BJ)_dispersion's_part_of_PBE0's_value_kJ_per_mol": -0.3}, "saddle_in_PBE0-D3(BJ)": {"imaginary_wavenumber_cm⁻¹": 1509, "breaking": [{"bond": "Sb–H", "length_Å": 1.815, "order": 0.66}, {"bond": "Sb–O", "length_Å": 2.166, "order": 0.72}], "forming": [{"bond": "O–H", "length_Å": 1.356, "order": 0.29}], "moving_hydrogen's_intrinsic_charge_e": 0.18, "centre's_intrinsic_charge_e": 0.28, "atoms_Å": "Sb 0.000 0.000 0.000; H 1.670 0.647 -0.295; H -0.568 1.621 0.060; C 2.317 1.966 -3.207; C 1.085 1.663 -2.383; C -0.144 1.423 -3.229; O 1.364 0.497 -1.607; H 2.166 2.870 -3.799; H 3.184 2.115 -2.563; H 2.530 1.138 -3.886; H 0.893 2.500 -1.696; H 0.040 0.622 -3.948; H -0.419 2.326 -3.777; H -0.999 1.141 -2.607"}}, "rates": {"method": "Transition-state theory for this one path, with no tunnelling or recrossing. It's capped where the step or its reverse would outrun the collisions of hard spheres 5 Å across. No saddle in the product's spin was searched, nor the crossing to it, so the real rate may be higher or lower by powers of ten. It's the forward rate alone, in the high-pressure limit, so a small molecule at a reactor's pressure can be far slower, and a surface far faster. The rates aren't checked against measurements, and an error of 10 kJ/mol changes one 8-fold at 300 °C. The methods share their entropies, whose error can be tenfold too, and isn't in the spread.", "200 °C": {"log10_of_the_rate_per_s": {"ωB97M-V": -8.4, "PBE0-D3(BJ)": -7.3, "r²SCAN-D4": -6.6, "ωB97M(2)": -8.1, "CCSD(T)": -7.6}, "spread_across_methods_in_powers_of_ten": 1.8, "in_ωB97M-V": {"set_by": "the saddle", "ΔH_kJ_per_mol": 192, "log10_of_the_prefactor_of_exp(−ΔH/RT)_per_s": 12.8}}, "300 °C": {"log10_of_the_rate_per_s": {"ωB97M-V": -4.6, "PBE0-D3(BJ)": -3.7, "r²SCAN-D4": -3.1, "ωB97M(2)": -4.4, "CCSD(T)": -4.0}, "spread_across_methods_in_powers_of_ten": 1.5, "in_ωB97M-V": {"set_by": "the saddle", "ΔH_kJ_per_mol": 192, "log10_of_the_prefactor_of_exp(−ΔH/RT)_per_s": 12.9}}, "400 °C": {"log10_of_the_rate_per_s": {"ωB97M-V": -1.9, "PBE0-D3(BJ)": -1.2, "r²SCAN-D4": -0.7, "ωB97M(2)": -1.7, "CCSD(T)": -1.4}, "spread_across_methods_in_powers_of_ten": 1.3, "in_ωB97M-V": {"set_by": "the saddle", "ΔH_kJ_per_mol": 191, "log10_of_the_prefactor_of_exp(−ΔH/RT)_per_s": 12.9}}}, "species": [{"species": "SbH2(OiPr)", "name": "dihydrido(isopropoxo)antimony", "formula": "C3H9OSb", "spin": "singlet", "starts_relaxed": {"by the learned potential": 32, "by DFT, until clearly higher": 1}, "in_PBE0-D3(BJ)": {"bonds_to_the_centre": [{"ligand": "H", "count": 2, "distances_Å": {"Sb–H": 1.724}, "bond_order": 0.94, "relaxed_force_constant_N_per_m": 213, "ligand's_intrinsic_charge_e": -0.13}, {"ligand": "OiPr", "count": 1, "distances_Å": {"Sb–O": 1.957}, "bond_order": 0.78, "relaxed_force_constant_N_per_m": 317, "ligand's_intrinsic_charge_e": -0.46}], "angles_degrees": {"H–Sb–H": [89], "H–Sb–O": [95, 98]}, "centre's_charge_e": {"intrinsic": 0.72, "Bader": 1.32}, "dipole_moment_D": 0.95, "highest_filled_level_eV": -7.53, "orbital_gap_eV": 6.51, "zero_point_energy_kJ_per_mol": 292.5, "entropy_at_298_K_J_per_mol_K": 370, "strongest_harmonic_infrared_bands_[cm⁻¹,km/mol]": [[616, 64], [992, 96], [1150, 110], [1908, 374], [3129, 62]], "atoms_Å": "Sb 0.000 0.000 0.000; H 1.478 0.886 0.013; H -0.848 1.442 0.414; C 1.164 1.604 -3.066; C -0.264 1.350 -2.627; C -1.213 1.266 -3.804; O -0.361 0.120 -1.920; H 1.242 2.553 -3.600; H 1.838 1.645 -2.208; H 1.497 0.804 -3.729; H -0.588 2.173 -1.971; H -0.921 0.443 -4.459; H -1.195 2.192 -4.382; H -2.233 1.088 -3.462"}}, {"species": "SbH", "name": "antimony monohydride", "formula": "HSb", "spin": "triplet", "⟨S²⟩_in_ωB97M-V": 2.005, "spins_tried": ["singlet", "triplet"], "starts_relaxed": {"by the learned potential": 18, "by DFT, until clearly higher": 2}, "in_PBE0-D3(BJ)": {"bonds_to_the_centre": [{"ligand": "H", "count": 1, "distances_Å": {"Sb–H": 1.716}, "bond_order": 0.99, "relaxed_force_constant_N_per_m": 221, "ligand's_intrinsic_charge_e": -0.08}], "centre's_charge_e": {"intrinsic": 0.08, "Bader": 0.33}, "centre's_intrinsic_spin_population": 2.05, "dipole_moment_D": 0.19, "highest_filled_level_eV": -6.46, "orbital_gap_eV": 3.59, "zero_point_energy_kJ_per_mol": 11.6, "entropy_at_298_K_J_per_mol_K": 212, "strongest_harmonic_infrared_bands_[cm⁻¹,km/mol]": [[1936, 176]], "atoms_Å": "Sb 0.000 0.000 0.000; H -1.532 -0.690 0.351"}}, {"species": "iPrOH", "name": "isopropanol", "formula": "C3H8O", "smiles": "CC(C)O", "spin": "singlet"}], "run_times": ["search over shapes, conformers and spins, with the learned potential OrbMol-v2, 3 runs (2 to 14 atoms): 10 to 103 s each on 4 vCPUs (AMD EPYC).", "PBE0-D3(BJ) relaxations and vibrations, in the DFT code, 3 runs (2 to 14 atoms): 21 to 83 s each on 4 vCPUs (AMD EPYC).", "single points in four functionals, with PBE0's charges and bond orders, in the DFT code, 4 runs (2 to 14 atoms): 19 to 231 s each on 4 vCPUs (AMD EPYC).", "PBE0 single points without and with spin–orbit coupling, in the DFT code, 4 runs (2 to 14 atoms): 5 to 17 s each on 4 vCPUs (AMD EPYC).", "CCSD(T) in a triple-zeta basis, and MP2 in a quadruple-zeta one, in the DFT code, 2 runs (14 atoms): 77 to 80 s each on 16 vCPUs (AMD EPYC).", "CCSD(T) in a triple-zeta basis, and MP2 in a quadruple-zeta one, in the DFT code (2 atoms): 8 s on 4 vCPUs (AMD EPYC).", "CCSD(T) in a triple-zeta basis, and MP2 in a quadruple-zeta one, in the DFT code (12 atoms): 17 s on 8 vCPUs (AMD EPYC).", "search for the saddle point, with the learned potential OrbMol-v2 (14 atoms): 132 s on 4 vCPUs (AMD EPYC).", "PBE0-D3(BJ) saddle search and vibrations, in the DFT code (14 atoms): 90 s on 4 vCPUs (AMD EPYC)."]}